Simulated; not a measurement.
{"formula": "Si2CN4", "space_group": "Aea2", "property": "a dopant's or impurity's charge states, levels and formation energy", "of": {"defect": "Ti on C's site"}, "series": ["Guests on C's site in Si2CN4 (Aea2)", "Ti on C's site in different crystals"], "results": {"r²SCAN": {"method": {"name": "r²SCAN supercell at one k-point, searched from several starting structures in PBEsol, corrected for its size, and set against HSE06's band edges, with the energies of the states that are stable or nearly so from a larger supercell of 168 atoms", "program": "VASP 6.6.1 for the supercells and the alignment of the band edges, and our DFT code for the host's permittivities, gap in HSE06 and competing phases, with our own scripts for the search, the relaxations and the size correction", "known_error": "As it's run here, against 45 measured levels of 3d metals on a site (19 in Si or Ge), this method was 0.21 eV off on average, or 17% of the gap (101% at worst), and mostly too high, where guessing mid-gap is 24% off. Any that it didn't find in the gap (8) count as at its edge. That missed our pass mark, since it often mistook the change from one guest to another. As it's run here, 30 levels of 3d metals were 0.19 eV from measured ones on average, or 22% of their mean depth, and mostly too high. Any that it didn't find in the gap (1) count as at its edge. The tests of the method as it's run here weren't blind: the calculation, and our rules for which values count, were refined after results on those cases had been seen, though nothing was fitted to them. With earlier builds and no larger supercell, a blind test passed our mark on 28 levels of Ti to Cu, nearly all in tetrahedral semiconductors, whose depths were 0.18 eV from measured ones on average (21% of the mean depth), though both in gaps of over 3.5 eV were 0.8 eV too high. Formation energies were checked only for 8 interstitial 3d metals in Si, and were 0.43 eV (16%) from measured ones on average, and mostly too low.", "formation_energies": "They are VASP's, all lowered by 0.09 eV, which is our DFT code's difference from it on single points at a charge of 0, each with its own elements. That is because VASP's PAW files here are lighter."}, "values": {"host_band_gap_in_HSE06_eV": 5.77, "stable_charges": [2, 1, 0, -1, -2, -3, -4], "further_charges_may_be_stable": true, "transition_levels": [{"charges": "+2/+1", "above_valence_band_eV": 0.01, "below_conduction_band_eV": 5.76}, {"charges": "+1/0", "above_valence_band_eV": 1.66, "below_conduction_band_eV": 4.12}, {"charges": "0/-1", "above_valence_band_eV": 4.26, "below_conduction_band_eV": 1.51}, {"charges": "-1/-2", "above_valence_band_eV": 4.39, "below_conduction_band_eV": 1.38}, {"charges": "-2/-3", "above_valence_band_eV": 5.17, "below_conduction_band_eV": 0.6}, {"charges": "-3/-4", "above_valence_band_eV": 5.51, "below_conduction_band_eV": 0.26}], "formation_energy_with_fermi_level_at_valence_band_top_eV": {"+2": 2.15, "+1": 2.16, "0": 3.82, "-1": 8.08, "-2": 12.48, "-3": 17.64, "-4": 23.16}, "formation_energy_with_fermi_level_in_mid_gap_eV": 3.82, "growth_for_these_energies": {"chemical_potentials_from_elements_at_0_K_eV": {"Ti": -3.99, "C": 0.0}, "in_equilibrium_with": ["the phases into which the crystal would decompose, in its place", "elemental C", "solid Ti₈N₉ from our own calculations"]}, "unpaired_electrons": {"+2": 0, "+1": 1, "0": 0, "-1": 1, "-2": 0, "-3": 1, "-4": 0}, "capture_of_a_carrier": {"charge_before": 1, "captures": "electron", "zero_phonon_line_eV": 4.12, "relaxation_energy_eV": 1.05, "mean_phonon_energy_meV": null, "huang_rhys_factor": null, "classical_barrier_to_nonradiative_capture_eV": null, "emission_peak_if_radiative_eV": 3.07, "emission_width_at_300_K_eV": null}}, "bader_charges": {"method": "Bader's partition of r²SCAN's density in our DFT code, on VASP's structures and spins, in units of e. They are usually much smaller than formal charges.", "by_the_cell's_charge": {"+2": {"guest": 2.03, "atom_that_it_replaces": 1.94, "nearest_neighbours": [{"element": "N", "count": 2, "mean_charge": -1.31, "in_the_perfect_crystal": -1.81}]}, "+1": {"guest": 1.98, "atom_that_it_replaces": 1.94, "nearest_neighbours": [{"element": "N", "count": 2, "mean_charge": -1.46, "in_the_perfect_crystal": -1.81}]}, "0": {"guest": 1.94, "atom_that_it_replaces": 1.94, "nearest_neighbours": [{"element": "N", "count": 2, "mean_charge": -1.76, "in_the_perfect_crystal": -1.81}]}, "−1": {"guest": 1.94, "atom_that_it_replaces": 1.94, "nearest_neighbours": [{"element": "N", "count": 2, "mean_charge": -1.81, "in_the_perfect_crystal": -1.81}]}, "−2": {"guest": 1.91, "atom_that_it_replaces": 1.94, "nearest_neighbours": [{"element": "C", "count": 1, "mean_charge": 0.9, "in_the_perfect_crystal": 1.94}, {"element": "N", "count": 2, "mean_charge": -1.89, "in_the_perfect_crystal": -1.81}]}, "−3": {"guest": 1.67, "atom_that_it_replaces": 1.94, "nearest_neighbours": [{"element": "C", "count": 1, "mean_charge": 0.85, "in_the_perfect_crystal": 1.94}, {"element": "N", "count": 3, "mean_charge": -2.03, "in_the_perfect_crystal": -1.81}]}, "−4": {"guest": 1.94, "atom_that_it_replaces": 1.94, "nearest_neighbours": [{"element": "N", "count": 2, "mean_charge": -1.95, "in_the_perfect_crystal": -1.81}]}}}, "second_code": {"method": "Our DFT code repeated the stable states in r²SCAN as single points on VASP's structures and spins, with its own PAW files and its own energies of the elements. It then searched each for a lower electronic state, with the spin free and the atoms held. The structures, the band edges, any change in a larger supercell and any hydrogen-like estimate are taken from the first calculation, so those aren't checked.", "levels_above_valence_band": {"(+2/+1)": {"VASP_eV": 0.01, "dft_eV": 0.02, "difference_as_percent_of_the_gap": 0.1}, "(+1/0)": {"VASP_eV": 1.66, "dft_eV": 1.64, "difference_as_percent_of_the_gap": -0.3}, "(0/−1)": {"VASP_eV": 4.26, "dft_eV": 4.31, "difference_as_percent_of_the_gap": 0.8}, "(−1/−2)": {"VASP_eV": 4.39, "dft_eV": 4.39, "difference_as_percent_of_the_gap": -0.1}, "(−2/−3)": {"VASP_eV": 5.17, "dft_eV": 5.15, "difference_as_percent_of_the_gap": -0.2}, "(−3/−4)": {"VASP_eV": 5.51, "dft_eV": 5.52, "difference_as_percent_of_the_gap": 0.2}}, "formation_energy_from_the_elements_in_mid_gap": {"VASP_eV": -0.08, "dft_eV": -0.17}, "search_by_charge": {"+2": "It found no state more than 0.05 eV lower.", "+1": "It found no state more than 0.05 eV lower.", "0": "It found no state more than 0.05 eV lower.", "−1": "It found no state more than 0.05 eV lower.", "−2": "It found no state more than 0.05 eV lower.", "−3": "It found no state more than 0.05 eV lower.", "−4": "It found no state more than 0.05 eV lower."}}, "g0w0": {"method": "Our DFT code ran G₀W₀ from r²SCAN, without spin–orbit coupling, on the host's own cell, with a k-mesh of 3×3×3, and on the defect's closed shells, with the supercell's 84 sites and one k-point. A closed shell's quasiparticle gives the level with the atoms held, and our own code corrects that for the cell's size, taking its charge as a point. VASP's energy of the relaxation that follows is added where an electron leaves, and subtracted where one arrives. A level that takes several electrons at once is the mean of its steps. These levels weren't converged in the cell's size or checked against measurements, and a d or f level can depend strongly on the functional from which G₀W₀ starts.", "host's_gap_eV": 7.07, "levels": {"(+2/+1)": {"r²SCAN's_level_as_percent_of_HSE06's_gap": 0, "G₀W₀'s_level_above_its_valence_band_eV": 0.45, "as_percent_of_its_gap": 6, "steps": [{"from_charge": 2, "to_charge": 1, "G₀W₀'s_level_with_the_atoms_held_eV": 1.26, "r²SCAN's_relaxation_energy_eV": 0.67, "change_in_a_larger_supercell_eV": -0.14}]}, "(+1/0)": {"r²SCAN's_level_as_percent_of_HSE06's_gap": 29, "G₀W₀'s_level_above_its_valence_band_eV": 2.2, "as_percent_of_its_gap": 31, "steps": [{"from_charge": 0, "to_charge": 1, "G₀W₀'s_level_with_the_atoms_held_eV": 1.28, "r²SCAN's_relaxation_energy_eV": 0.83, "change_in_a_larger_supercell_eV": 0.09}]}, "(0/−1)": {"r²SCAN's_level_as_percent_of_HSE06's_gap": 74, "G₀W₀'s_level_above_its_valence_band_eV": 4.92, "as_percent_of_its_gap": 70, "steps": [{"from_charge": 0, "to_charge": -1, "G₀W₀'s_level_with_the_atoms_held_eV": 6.16, "r²SCAN's_relaxation_energy_eV": 1.26, "change_in_a_larger_supercell_eV": 0.02}]}, "(−1/−2)": {"r²SCAN's_level_as_percent_of_HSE06's_gap": 76, "G₀W₀'s_level_above_its_valence_band_eV": 5.09, "as_percent_of_its_gap": 72, "steps": [{"from_charge": -2, "to_charge": -1, "G₀W₀'s_level_with_the_atoms_held_eV": 3.75, "r²SCAN's_relaxation_energy_eV": 1.24, "change_in_a_larger_supercell_eV": 0.1}]}, "(−2/−3)": {"r²SCAN's_level_as_percent_of_HSE06's_gap": 90, "G₀W₀'s_level_above_its_valence_band_eV": 5.84, "as_percent_of_its_gap": 83, "steps": [{"from_charge": -2, "to_charge": -3, "G₀W₀'s_level_with_the_atoms_held_eV": 7.21, "r²SCAN's_relaxation_energy_eV": 1.27, "change_in_a_larger_supercell_eV": -0.09}]}, "(−3/−4)": {"r²SCAN's_level_as_percent_of_HSE06's_gap": 95, "G₀W₀'s_level_above_its_valence_band_eV": 6.16, "as_percent_of_its_gap": 87, "steps": [{"from_charge": -4, "to_charge": -3, "G₀W₀'s_level_with_the_atoms_held_eV": 5.28, "r²SCAN's_relaxation_energy_eV": 0.83, "change_in_a_larger_supercell_eV": 0.05}]}}}}, "HSE06": {"method": {"name": "HSE06 supercell at one k-point, with the atoms relaxed from where r²SCAN left them after a search in PBEsol, and also from where the other hybrid did, and corrected for its size, with r²SCAN's changes of energy in a larger supercell of 168 atoms", "program": "Our DFT code, after the semilocal runs in VASP 6.6.1, with our own scripts for the search, the relaxations and the size correction", "known_error": "As it's run here, against 45 measured levels of 3d metals on a site (19 in Si or Ge), this method was 0.18 eV off on average, or 16% of the gap (101% at worst), where guessing mid-gap is 24% off. Any that it didn't find in the gap (7) count as at its edge. That missed our pass mark, since it often mistook the change from one guest to another. As it's run here, 30 levels of 3d metals were 0.18 eV from measured ones on average, or 21% of their mean depth. Any that it didn't find in the gap (5) count as at its edge. The tests of the method as it's run here weren't blind: the calculation, and our rules for which values count, were refined after results on those cases had been seen, though nothing was fitted to them."}, "values": {"host_band_gap_eV": 5.78, "stable_charges": [2, 1, 0, -2, -3, -4], "further_charges_may_be_stable": true, "transition_levels": [{"charges": "+2/+1", "above_valence_band_eV": 0.1, "below_conduction_band_eV": 5.68}, {"charges": "+1/0", "above_valence_band_eV": 1.5, "below_conduction_band_eV": 4.28}, {"charges": "0/-2", "above_valence_band_eV": 4.3, "below_conduction_band_eV": 1.48}, {"charges": "-2/-3", "above_valence_band_eV": 5.02, "below_conduction_band_eV": 0.76}, {"charges": "-3/-4", "above_valence_band_eV": 5.7, "below_conduction_band_eV": 0.08}]}}, "DD-RSH-CAM": {"method": {"name": "DD-RSH-CAM supercell at one k-point, with the atoms relaxed from where r²SCAN left them after a search in PBEsol, and also from where the other hybrid did, and corrected for its size, with r²SCAN's changes of energy in a larger supercell of 168 atoms", "program": "Our DFT code, after the semilocal runs in VASP 6.6.1, with our own scripts for the search, the relaxations and the size correction", "known_error": "As it's run here, against 42 measured levels of 3d metals on a site (19 in Si or Ge), this method was 0.23 eV off on average, or 19% of the gap (89% at worst), where guessing mid-gap is 24% off. Any that it didn't find in the gap (7) count as at its edge. That missed our pass mark, since it often mistook the change from one guest to another. It gave no value for 3 more. As it's run here, 27 levels of 3d metals were 0.44 eV from measured ones on average, or 51% of their mean depth. We count that as a miss. Any that it didn't find in the gap (7) count as at its edge. It gave no value for 3 more, which may be the harder ones. The tests of the method as it's run here weren't blind: the calculation, and our rules for which values count, were refined after results on those cases had been seen, though nothing was fitted to them."}, "values": {"host_band_gap_eV": 7.46, "stable_charges": [2, 1, 0, -2, -3, -4], "further_charges_may_be_stable": true, "transition_levels": [{"charges": "+2/+1", "above_valence_band_eV": 0.81, "below_conduction_band_eV": 6.65}, {"charges": "+1/0", "above_valence_band_eV": 2.52, "below_conduction_band_eV": 4.94}, {"charges": "0/-2", "above_valence_band_eV": 5.19, "below_conduction_band_eV": 2.26}, {"charges": "-2/-3", "above_valence_band_eV": 5.81, "below_conduction_band_eV": 1.65}, {"charges": "-3/-4", "above_valence_band_eV": 6.95, "below_conduction_band_eV": 0.51}], "capture_of_a_carrier": {"charge_before": 1, "captures": "electron", "zero_phonon_line_eV": 4.94, "relaxation_energy_eV": 1.26, "mean_phonon_energy_meV": null, "huang_rhys_factor": null, "classical_barrier_to_nonradiative_capture_eV": null, "emission_peak_if_radiative_eV": 3.68, "emission_width_at_300_K_eV": null}}}}, "agreement": "The functionals r²SCAN, HSE06 and DD-RSH-CAM agree that this defect can turn positive (a donor level) or negative (an acceptor level), but not on its charges: in r²SCAN it is stable at a charge of +2, +1, 0, −1, −2, −3 and −4; in HSE06 and DD-RSH-CAM at +2, +1, 0, −2, −3 and −4. A level counts here however deep it is, and needn't dope the crystal. Further charges may be stable in each. Of the levels that can be compared, (−2/−3) differs most: r²SCAN, HSE06 and DD-RSH-CAM put it 90%, 87% and 78% of the way up their gaps, and differ by 12% of the gap. These results aren't independent: the hybrids start from r²SCAN's structures and spins, or from each other's, and try no other charge, and r²SCAN takes HSE06's band edges.", "formation_energy_from_the_elements_in_mid_gap": {"about": "The guest comes from its element at 0 K, and any atom that it replaces returns to its own, so no compound limits their chemical potentials. The Fermi level is in the middle of HSE06's gap, and each method has its own lowest charge there. The elements have r²SCAN's structures and magnetic orders in each method, but for weak moments and moves worth under 0.05 eV, and any change that r²SCAN found in a larger supercell is added in each. Unless it's noted otherwise, the r²SCAN and rev-vdW-DF2 values are VASP's, shifted by our DFT code's difference from it on single points in r²SCAN. The HSE06 value comes from the same code and supercells as its levels, with no dispersion forces. The rev-vdW-DF2 value comes from single points in VASP on r²SCAN's structures and spins, at each charge within 0.5 eV of the lowest in r²SCAN. HSE06's and rev-vdW-DF2's formation energies haven't been checked against measurements. HSE06's value rests on elemental Ti, and a hybrid is poorly suited to a metal with partly filled d bands.", "r²SCAN": {"program": "VASP, shifted towards our DFT code", "charge": 0, "energy_eV": -0.17}, "HSE06": {"program": "our DFT code", "charge": 0, "energy_eV": -0.04, "by_charge_with_fermi_level_at_valence_band_top_eV": {"+2": -1.65, "+1": -1.54, "0": -0.04, "−2": 8.56, "−3": 13.58, "−4": 19.28}}, "rev-vdW-DF2": {"program": "VASP, shifted towards our DFT code", "charge": 0, "energy_eV": -0.25}, "agreement": {"on_the_sign": "too near zero to tell", "spread_eV": 0.21, "spread_as_percent_of_the_mean_size": 137}}, "explaining_quantities": {"about": "These are for the first supercell, and the charges that came out stable, except those whose energy is only an estimate. Each functional relaxes from the last one's structure, and stops once it's predicted to gain under 8 meV more (16 in r²SCAN, after its first step), so distances may be a few hundredths of an Å off its own minimum, or still the last one's. One k-point can split bonds that should be equal, by as much as 6% for a soft centre in a narrow gap, and so a splitting of that size doesn't show a real distortion. A guest's move off its site may be false too. Orbitals are Kohn–Sham ones at the supercell's one k-point, which misses the band edges, and count from that functional's own valence-band top with no correction for the cell's charge, so they aren't transition levels. The nearest atoms needn't all be bonded.", "host_band_edges_on_r²SCAN's_structure_with_the_mean_potentials_aligned": {"r²SCAN": {"valence_band_top_eV": 0.0, "conduction_band_bottom_eV": 4.94}, "HSE06": {"valence_band_top_eV": -0.61, "conduction_band_bottom_eV": 5.17}}, "host_static_permittivity_in_r²SCAN_principal_values": [5.0, 5.1, 8.9], "r²SCAN": {"moments_and_shares": "within VASP's atomic spheres", "nearest_atoms_of_the_replaced_atom_Å": {"N": [1.21, 1.21]}, "by_charge": {"+2": {"nearest_atoms_Å": {"N": [1.78, 1.83, 2.21]}, "guest_off_its_site_Å": 2.04, "largest_move_of_a_host_atom_Å": 0.93, "the_cell's_moment_μB": 0, "highest_filled_orbital": {"eV": -0.02, "percent_on_the_guest": 0}, "lowest_empty_orbital": {"eV": 0.58, "percent_on_the_guest": 4}}, "+1": {"nearest_atoms_Å": {"N": [1.73, 1.83]}, "guest_off_its_site_Å": 1.85, "largest_move_of_a_host_atom_Å": 0.82, "the_cell's_moment_μB": 1, "moment_on_the_guest_μB": -0.2, "highest_filled_orbital": {"eV": 0.11, "percent_on_the_guest": 2}, "lowest_empty_orbital": {"eV": 1.72, "percent_on_the_guest": 7}}, "0": {"nearest_atoms_Å": {"N": [1.74, 1.78]}, "guest_off_its_site_Å": 1.14, "largest_move_of_a_host_atom_Å": 0.74, "the_cell's_moment_μB": 0, "highest_filled_orbital": {"eV": 1.0, "percent_on_the_guest": 11}, "lowest_empty_orbital": {"eV": 4.07, "percent_on_the_guest": 88}}, "-1": {"nearest_atoms_Å": {"N": [1.78, 1.79]}, "guest_off_its_site_Å": 1.16, "largest_move_of_a_host_atom_Å": 0.74, "the_cell's_moment_μB": 1, "moment_on_the_guest_μB": 0.08, "highest_filled_orbital": {"eV": 2.34, "percent_on_the_guest": 13}, "lowest_empty_orbital": {"eV": 3.6, "percent_on_the_guest": 25}}, "-2": {"nearest_atoms_Å": {"N": [1.77, 1.82, 2.21], "C": [2.1]}, "guest_off_its_site_Å": 1.27, "largest_move_of_a_host_atom_Å": 0.68, "the_cell's_moment_μB": 0, "highest_filled_orbital": {"eV": 2.35, "percent_on_the_guest": 27}, "lowest_empty_orbital": {"eV": 4.19, "percent_on_the_guest": 84}}, "-3": {"nearest_atoms_Å": {"N": [1.84, 1.94, 2.17], "C": [2.09]}, "guest_off_its_site_Å": 1.14, "largest_move_of_a_host_atom_Å": 1.33, "the_cell's_moment_μB": 1, "moment_on_the_guest_μB": 0.7, "highest_filled_orbital": {"eV": 3.27, "percent_on_the_guest": 92}, "lowest_empty_orbital": {"eV": 4.92, "percent_on_the_guest": 48}}, "-4": {"nearest_atoms_Å": {"N": [1.8, 1.82], "C": [2.24, 2.24]}, "guest_off_its_site_Å": 1.28, "largest_move_of_a_host_atom_Å": 0.61, "the_cell's_moment_μB": 0, "highest_filled_orbital": {"eV": 2.78, "percent_on_the_guest": 24}, "lowest_empty_orbital": {"eV": 4.72, "percent_on_the_guest": 55}}}}, "HSE06": {"moments_and_shares": "Hirshfeld's and Voronoi's, in our DFT code", "nearest_atoms_of_the_replaced_atom_Å": {"N": [1.2, 1.2]}, "by_charge": {"+2": {"nearest_atoms_Å": {"N": [1.73, 1.92]}, "guest_off_its_site_Å": 1.94, "largest_move_of_a_host_atom_Å": 1.19, "the_cell's_moment_μB": 0, "highest_filled_orbital": {"eV": -0.04, "percent_on_the_guest": 0}, "lowest_empty_orbital": {"eV": 3.87, "percent_on_the_guest": 63}}, "+1": {"nearest_atoms_Å": {"N": [1.68, 1.82]}, "guest_off_its_site_Å": 1.79, "largest_move_of_a_host_atom_Å": 0.77, "the_cell's_moment_μB": 1, "moment_on_the_guest_μB": -0.14, "highest_filled_orbital": {"eV": 0.04, "percent_on_the_guest": 1}, "lowest_empty_orbital": {"eV": 2.64, "percent_on_the_guest": 6}}, "0": {"nearest_atoms_Å": {"N": [1.72, 1.75]}, "guest_off_its_site_Å": 1.11, "largest_move_of_a_host_atom_Å": 0.74, "the_cell's_moment_μB": 0, "highest_filled_orbital": {"eV": 1.06, "percent_on_the_guest": 5}, "lowest_empty_orbital": {"eV": 5.31, "percent_on_the_guest": 39}}, "-2": {"nearest_atoms_Å": {"N": [1.75, 1.79], "C": [2.07]}, "guest_off_its_site_Å": 1.24, "largest_move_of_a_host_atom_Å": 0.64, "the_cell's_moment_μB": 0, "highest_filled_orbital": {"eV": 2.4, "percent_on_the_guest": 15}, "lowest_empty_orbital": {"eV": 5.28, "percent_on_the_guest": 58}}, "-3": {"nearest_atoms_Å": {"N": [1.83, 1.95, 2.16], "C": [2.07]}, "guest_off_its_site_Å": 1.14, "largest_move_of_a_host_atom_Å": 1.32, "the_cell's_moment_μB": 1, "moment_on_the_guest_μB": 0.87, "highest_filled_orbital": {"eV": 3.15, "percent_on_the_guest": 78}, "lowest_empty_orbital": {"eV": 5.87, "percent_on_the_guest": 7}}, "-4": {"nearest_atoms_Å": {"N": [1.78, 1.8]}, "guest_off_its_site_Å": 1.27, "largest_move_of_a_host_atom_Å": 0.62, "the_cell's_moment_μB": 0, "highest_filled_orbital": {"eV": 2.81, "percent_on_the_guest": 13}, "lowest_empty_orbital": {"eV": 5.72, "percent_on_the_guest": 25}}}}, "DD-RSH-CAM": {"moments_and_shares": "Hirshfeld's and Voronoi's, in our DFT code", "nearest_atoms_of_the_replaced_atom_Å": {"N": [1.19, 1.19]}, "by_charge": {"+2": {"nearest_atoms_Å": {"N": [1.71, 1.92]}, "guest_off_its_site_Å": 1.89, "largest_move_of_a_host_atom_Å": 1.23, "the_cell's_moment_μB": 0, "highest_filled_orbital": {"eV": -0.06, "percent_on_the_guest": 0}, "lowest_empty_orbital": {"eV": 5.59, "percent_on_the_guest": 60}}, "+1": {"nearest_atoms_Å": {"N": [1.66, 1.85]}, "guest_off_its_site_Å": 1.72, "largest_move_of_a_host_atom_Å": 0.67, "the_cell's_moment_μB": 1, "moment_on_the_guest_μB": -0.2, "highest_filled_orbital": {"eV": -0.04, "percent_on_the_guest": 0}, "lowest_empty_orbital": {"eV": 4.62, "percent_on_the_guest": 10}}, "0": {"nearest_atoms_Å": {"N": [1.7, 1.75]}, "guest_off_its_site_Å": 1.1, "largest_move_of_a_host_atom_Å": 0.69, "the_cell's_moment_μB": 0, "highest_filled_orbital": {"eV": 1.13, "percent_on_the_guest": 5}, "lowest_empty_orbital": {"eV": 7.06, "percent_on_the_guest": 16}}, "-2": {"nearest_atoms_Å": {"N": [1.74, 1.78], "C": [2.06]}, "guest_off_its_site_Å": 1.2, "largest_move_of_a_host_atom_Å": 0.62, "the_cell's_moment_μB": 0, "highest_filled_orbital": {"eV": 2.54, "percent_on_the_guest": 13}, "lowest_empty_orbital": {"eV": 6.87, "percent_on_the_guest": 56}}, "-3": {"nearest_atoms_Å": {"N": [1.84, 1.97, 2.18], "C": [2.08]}, "guest_off_its_site_Å": 1.12, "largest_move_of_a_host_atom_Å": 1.3, "the_cell's_moment_μB": 1, "moment_on_the_guest_μB": 0.94, "highest_filled_orbital": {"eV": 2.61, "percent_on_the_guest": 39}, "lowest_empty_orbital": {"eV": 7.53, "percent_on_the_guest": 7}}, "-4": {"nearest_atoms_Å": {"N": [1.77, 1.78]}, "guest_off_its_site_Å": 1.22, "largest_move_of_a_host_atom_Å": 0.65, "the_cell's_moment_μB": 0, "highest_filled_orbital": {"eV": 2.95, "percent_on_the_guest": 12}, "lowest_empty_orbital": {"eV": 7.4, "percent_on_the_guest": 22}}}}}, "structure": {"host": {"relaxed_in": "r²SCAN", "relaxed_by": "our DFT code", "cell": {"a": 5.467, "b": 13.926, "c": 4.85}, "sites": [["Si", "8b", 0.097, 0.2023, 0], ["C", "4a", 0, 0, 0.0491], ["N", "8b", 0.0282, 0.0856, 0.0553], ["N", "8b", 0.1257, 0.228, 0.6543]], "starting_structure": "a calculated one from the Materials Project"}, "defect_in_r²SCAN": {"supercell_vectors_Å": [[10.935, 0.0, 0.0], [5.467, -6.963, -7.274], [5.467, 6.963, -7.274]], "the_16_nearest_atoms_from_the_guest_by_charge_Å": {"+2": [["N", -1.57, -0.82, 0.11], ["N", -0.88, 1.6, -0.06], ["N", 0.82, -0.35, 2.02], ["N", 0.8, -0.43, -2.06], ["C", 0.82, 0.82, 2.43], ["C", 0.82, 0.74, -2.51], ["N", 1.43, -2.38, 0.43], ["N", 3.13, -0.35, 0.03], ["Si", 1.33, -2.05, 2.14], ["Si", -2.46, -2.24, -0.3], ["N", 0.79, 1.98, 2.71], ["N", -1.22, -3.19, 0.48], ["N", 0.81, 1.88, -2.82], ["Si", 0.31, -3.5, -0.3], ["Si", -1.28, 3.33, -0.27], ["C", 3.51, 0.8, -0.02]], "+1": [["N", -1.53, -0.81, 0.07], ["N", -0.78, 1.66, -0.04], ["N", 0.95, -0.38, 2.03], ["N", 0.97, -0.47, -2.06], ["C", 0.99, 0.8, 2.41], ["C", 0.99, 0.71, -2.48], ["N", 1.6, -2.41, 0.46], ["Si", -2.23, -2.32, -0.23], ["Si", 1.49, -2.07, 2.15], ["N", 3.37, -0.4, 0.05], ["N", 1.0, 1.97, 2.68], ["N", 0.99, 1.85, -2.79], ["Si", -1.08, 3.35, -0.23], ["N", -1.06, -3.38, 0.5], ["Si", 0.49, -3.55, -0.25], ["Si", 1.5, -2.1, -2.63]], "0": [["N", 1.29, -1.17, 0.01], ["N", 0.76, 1.6, 0.01], ["N", -1.12, -0.67, 1.9], ["N", -1.07, -0.76, -1.94], ["C", -1.54, 0.35, -2.27], ["C", -1.55, 0.42, 2.29], ["Si", 0.68, -2.7, -0.19], ["N", -0.9, -2.98, 0.54], ["Si", -1.04, -2.44, 2.15], ["Si", 1.53, 3.07, -0.17], ["N", -1.95, 1.45, -2.48], ["N", -1.92, 1.52, 2.59], ["N", 0.38, -3.08, -1.85], ["Si", -1.05, -2.47, -2.54], ["N", 0.42, -2.81, 2.98], ["N", -2.34, 3.48, 0.58]], "-1": [["N", 1.28, -1.23, 0.1], ["N", 0.87, 1.56, 0.16], ["N", -1.03, -0.85, -1.81], ["C", -1.37, 0.4, -1.84], ["N", -1.13, -0.75, 1.94], ["C", -1.53, 0.35, 2.33], ["Si", 0.7, -2.75, -0.14], ["N", -0.87, -3.1, 0.61], ["Si", 1.57, 3.02, -0.1], ["N", -1.95, 1.31, -2.49], ["Si", -1.0, -2.51, 2.2], ["N", -1.89, 1.45, 2.65], ["Si", -1.03, -2.47, -2.47], ["N", 0.4, -3.15, -1.8], ["N", -2.3, 3.41, 0.64], ["N", 0.46, -2.85, 3.04]], "-2": [["N", 0.17, -1.08, -1.4], ["N", 0.78, 1.55, -0.54], ["C", -1.92, 0.34, 0.79], ["N", -1.64, -0.92, 1.16], ["Si", -0.16, -2.67, -1.46], ["Si", -1.73, -2.58, 0.98], ["N", -2.82, 1.13, 1.29], ["Si", 0.98, 2.96, -1.32], ["C", 3.18, 0.23, 1.27], ["C", 0.42, 0.15, 3.56], ["N", -1.66, -3.13, -0.66], ["N", -0.26, -3.14, 1.76], ["N", 3.25, -0.98, 1.3], ["N", 3.09, 1.43, 1.32], ["N", 0.38, -1.06, 3.6], ["N", 0.48, 1.36, 3.55]], "-3": [["N", 1.22, 1.32, 0.41], ["N", -0.16, -1.45, 1.28], ["C", -1.49, 0.46, -1.38], ["N", -1.26, -0.86, -1.55], ["Si", 0.24, -2.86, 0.4], ["Si", 1.53, 2.91, 0.26], ["N", -2.24, 1.23, -2.13], ["N", 0.25, -3.07, -1.33], ["Si", -1.23, -2.46, -2.05], ["C", -1.81, 0.22, 3.15], ["Si", -1.07, -2.44, 2.5], ["N", -1.68, -0.96, 3.34], ["N", -1.98, 1.42, 3.03], ["N", -1.08, -3.7, 1.13], ["N", 1.7, -3.58, 1.04], ["N", 0.3, 3.98, 1.02]], "-4": [["N", -1.07, -1.44, 0.11], ["N", -1.2, 1.37, 0.05], ["C", 1.22, 0.09, 1.87], ["C", 1.16, 0.05, -1.92], ["Si", -0.78, 2.9, -0.26], ["N", 1.37, 1.24, -2.48], ["N", 1.38, 1.27, 2.49], ["N", 1.67, -1.01, 2.49], ["N", 1.78, -1.02, -2.41], ["Si", -1.74, -2.85, -0.23], ["N", 0.75, 3.38, 0.49], ["Si", 0.92, 2.81, 2.13], ["N", 2.1, -3.08, 0.48], ["Si", 1.94, -2.59, 2.16], ["N", -0.58, 3.34, -1.95], ["Si", 0.92, 2.79, -2.66]]}}}, "notes": {"on all the methods": ["Charges from +2 to −4 were calculated, in a supercell of 84 atoms whose images lie 10.9 Å apart. There, at one mean-value k-point, away from Γ, VASP relaxed 132 defect structures with PBEsol, and then, with r²SCAN, the best at each charge that the defect held. A relaxation stops, often at its first step in the second functional, once it is predicted to gain under 4 meV more in the first or 8 meV in the second (16 after its first step), and that gain is counted. One that runs out of steps may have up to 50 meV left. The size correction (after Kumagai and Oba) uses a static permittivity of 5.0 to 8.9 by axis. Of the structures in PBEsol, 84 began from random distortions, at charges of +2, +1, 0, −1, −2, −3 and −4. Where PBEsol left other forms near the best there, the lowest few were relaxed in r²SCAN too. Last, 16 in PBEsol began from the best structure of a nearby charge. That stage, with its finds carried to nearby charges, lowered the first supercell's own state by 0.05 eV at −3. Since the first supercell's size can decide between close structures, four more of them, at charges of +2, −2 and −3, were relaxed in r²SCAN in a larger one too. No clearly lower state came of that.", "An electron that might trap itself beside it wasn't sought.", "This Ti has no valence electron left to give once the defect's charge is 0, so at +2 the further holes are on the host's atoms.", "Only the nearest neighbours are listed, so longer bonds may be left out.", "Every value leaves out spin–orbit coupling, which in r²SCAN hardly changes the host's gap.", "The host was relaxed with its symmetry kept. On a coarser k-mesh that both codes took, VASP's gap with the supercell's PAW files differs from our DFT code's in HSE06 by +0.001 eV (+0.0%), and in DD-RSH-CAM by +0.026 eV (+0.4%).", "DD-RSH-CAM's share of exact exchange comes from the electronic permittivity in r²SCAN, and wasn't made self-consistent. Fitted to the screening in the random-phase approximation on r²SCAN's bands, its inverse range is 1.31 Å⁻¹.", "The search can still miss a lower structure. In 91 settled defects of a random sample, twelve further random starting structures at each charge that they held lowered the least energy at some Fermi level by over 0.1 eV in 11, in r²SCAN's first supercell. The median of those falls was 0.4 eV (17% of the gap), and the largest 1.9 eV. Counting unstable charges too, 27 of 424 states fell by over 0.1 eV. This record's values include no such further random structures.", "At a charge of −3, the stage with random starts replaced the search's earlier state, for a gain of under 0.5 eV. That earlier state may not have gone on to any larger supercell or hybrid, where it could be the lower. ", "To scale any error here, 0.1 eV is 1.7% of this crystal's gap in HSE06. The tests and other runs of ours that the methods' notes cite mostly used earlier builds of the programs."], "on r²SCAN": ["Aligned by the mean electrostatic potential, HSE06's valence-band top lies 0.61 eV below r²SCAN's, and its conduction-band bottom 0.23 eV above r²SCAN's, whose gap is 4.94 eV with the supercell's settings. Unless it is said below, a deep level stays put while those edges move, so its depth changes by that edge's shift.", "With r²SCAN, VASP also relaxed the states that are stable or nearly so in a larger supercell, of 168 atoms whose images lie 13.9 Å apart, and corrected them likewise. That changed their energies by −0.08 eV at +2, −0.22 eV at +1, −0.13 eV at 0, −0.12 eV at −1, −0.01 eV at −2, −0.11 eV at −3 and −0.06 eV at −4. The results include those changes, while the structures and the relaxation that follows a capture are the first cell's. Any other charge takes the change of the nearest one that was repeated. Counting from the valence-band top, the first cell alone gave (+2/+1) at 0.15 eV; (+1/0) at 1.57 eV; (0/−1) at 4.25 eV; (−1/−2) at 4.29 eV; (−2/−3) at 5.26 eV; (−3/−4) at 5.46 eV. A still larger cell might move (+2/+1), (−1/−2) and the formation energy by up to as much again, either way.", "At a charge of 0, it has 2 N at 1.74 to 1.78 Å, where C had 2 N at 1.20 Å, and lies 1.1 Å off the site, and 2 N atoms have moved 0.6 to 0.7 Å towards the defect's site. At a charge of −1, with one unpaired electron and 68% of the atoms' spin on one C, one N and one Ti, it has 2 N at 1.78 Å, where C had 2 N at 1.20 Å, and lies 1.2 Å off the site, and 2 N atoms have moved 0.6 to 0.7 Å towards the defect's site. At a charge of +1, with one unpaired electron and 86% of the atoms' spin on two N and one Ti, it has 2 N at 1.73 to 1.83 Å, where C had 2 N at 1.20 Å, and lies 1.8 Å off the site, and one N atom has moved 0.8 Å off its site. At a charge of +2, it has 2 N at 1.78 to 1.83 Å, where C had 2 N at 1.20 Å, and lies 2.0 Å off the site, and one N atom has moved 0.9 Å off its site. At a charge of −2, it has 2 N at 1.77 to 1.82 Å and 1 C at 2.10 Å, where C had 2 N at 1.20 Å, and lies 1.3 Å off the site.", "By these energies the crystal can't form from N₂ at 1000 K and 1 bar (−1.03 eV for N), so, of the growths that its competing phases allow, the one that needs the least of that gas is taken, whether or not it is the best. These energies put the crystal 82 meV per atom above its competing phases of other formulas, so it is taken as level with them, which narrows the chemical potentials' range or fixes them.", "At a charge of +1 the defect can capture an electron from the conduction-band bottom, which frees 4.12 eV. The atoms then move, by 13.5 amu^½ Å in mass-weighted distance, and give 1.05 eV to phonons, so the emission peaks at 3.07 eV. Of that relaxation, 0.26 eV is the correction for the cell's size, mostly for the ions' polarisation beyond it. The motion and its forces are only those within the cell. Any error in HSE06's gap passes into these energies. So this capture's relaxation probably includes a step from one well to another, which one pair of parabolas doesn't describe, and no phonon energy, Huang–Rhys factor, barrier or width is given. This isn't the light of a transition within Ti's own d or f shells, which wasn't calculated. The electron is taken from its band's edge, though by this method it first traps itself in this crystal, by 1.38 eV, which would lower the zero-phonon line by as much. In our tests of an earlier version of this method in GaN, emission peaks were 0.15 to 0.9 eV too low, or 4 to 26% of its gap.", "Where Ti has a partly filled d or f shell, its levels are less sure, since r²SCAN misplaces such a shell. That near the valence-band top, and at so high a charge, (+2/+1) may not lie in the gap at all, given the error of the correction for the cell's size. That near the conduction-band bottom, and at so high a charge, (−3/−4) may not lie in the gap at all, given the error of the correction for the cell's size. The search stops at a charge of −4, though the defect may have room for more electrons. So a level may be missing, and the formation energy too high where the Fermi level is high.", "No growth is in equilibrium with so unstable a crystal. ", "The supercell's shape and volume were held, and the strain around this Ti reaches its images, so the formation energies may be too high or too low.", "The size correction reaches 4.2 eV in the first supercell, so the energy at a charge of −3 and −4 is less sure. The level (+2/+1) lies inside r²SCAN's own valence band, and would leave the gap if it moved with that edge to HSE06's. By this method, the last hole at a charge of +2 is bound hardly more deeply, if at all, than one that traps itself in the perfect crystal, which gains 0.30 eV with its self-interaction avoided. So it may belong or pass to the host, and that charge may not be stable. By this method, the last electron at a charge of −1, −2, −3 and −4 is bound hardly more deeply, if at all, than one that traps itself in the perfect crystal, which gains 1.38 eV with its self-interaction avoided. So it may belong or pass to the host, and those charges may not be stable. The charge −1 is stable by only 0.07 eV, which is within this method's error, so it may not be stable at all. Its structure at a charge of −3 and −4 isn't described here, and may differ by bonds that are broken or made. HSE06 often makes so wide a gap too narrow, by a few tenths of an eV or, in the widest, by over 2 eV, so levels may lie further from one edge or both than is given, and one just inside the true gap may be missed. The edges' error also passes into the formation energies of charged states, and of those with a shallow or localised carrier.", "The chemical potentials rest on energies at 0 K in r²SCAN, by our DFT code, of the elements, the host and any competing phases, each relaxed within its symmetry and searched for lower magnetic states in small cells. Those phases were picked from lists of known and predicted crystals by earlier calculations and learned potentials' estimates, so one may have been missed. Unmeasured cells that seem to be only the host with a little of the guest weren't counted.", "The formation energy depends only on the difference between the two chemical potentials, and other pairs may give the same.", "The potentials depend on a compound of which our lists have no measured structure. If it isn't really so stable, the defect would usually cost less.", "At a charge of +2 it has moved so far that it is really an interstitial beside a vacancy."], "on HSE06": ["Our DFT code then relaxed the perfect cell and eight of the defect's structures in HSE06, on the same lattice. The perfect cell's atoms moved by up to 0.01 Å, which gained 0.07 eV, and the defect's structures were given the same moves beforehand. The valence-band top and the gap of 5.78 eV are HSE06's by our DFT code for the crystal's own cell, whose atoms were relaxed likewise, but on a k-mesh and with its symmetry kept. That widened the gap by 0.01 eV.", "At each structure's end our DFT code searched for a lower electronic state, with the net spin free. The atoms were held in that search, so it can miss a state that is lower only once they have moved. For the states that count it found none more than 0.03 eV lower.", "At a charge of +2 the defect was also relaxed from the structure and spin that it has in DD-RSH-CAM, which gave the state that counts, whose gain on relaxing is from there.", "With r²SCAN, VASP also relaxed the states that are stable or nearly so in a larger supercell, of 168 atoms whose images lie 13.9 Å apart, and corrected them likewise. That changed their energies by −0.08 eV at +2, −0.22 eV at +1, −0.13 eV at 0, −0.12 eV at −1, −0.01 eV at −2, −0.11 eV at −3 and −0.06 eV at −4. HSE06 wasn't run in that cell, and its energies at those charges are given the same changes. A still larger cell might move a level by up to as much again, either way. Any other charge takes the change of the nearest one that was repeated.", "As the Fermi level rises through the gap, the defect's charge goes from +2 to +1, then 0, then −2, then −3, then −4. (+2/+1) lies 0.10 eV above the valence-band top and 5.68 eV below the conduction-band bottom. (+1/0) lies 1.50 eV above the valence-band top and 4.28 eV below the conduction-band bottom. (0/−2) lies 4.30 eV above the valence-band top and 1.48 eV below the conduction-band bottom. It takes more than one electron at once, but there the charge −1 lies 0.06 eV higher, so near that a negative U isn't shown. (−2/−3) lies 5.02 eV above the valence-band top and 0.76 eV below the conduction-band bottom. (−3/−4) lies 5.70 eV above the valence-band top and 0.08 eV below the conduction-band bottom.", "Counting from the valence-band top, the study from r²SCAN's energies, in HSE06's gap of 5.77 eV on r²SCAN's structure, has (+2/+1) at 0.01 eV; (+1/0) at 1.66 eV; (0/−1) at 4.26 eV; (−1/−2) at 4.39 eV; (−2/−3) at 5.17 eV; (−3/−4) at 5.51 eV.", "At a charge of 0, it has 2 N at 1.72 to 1.75 Å, where C had 2 N at 1.20 Å, and lies 1.1 Å off the site, and 2 N atoms have moved 0.6 to 0.7 Å towards the defect's site. At a charge of +1, with one unpaired electron and 73% of the atoms' spin on two N, it has 2 N at 1.68 to 1.82 Å, where C had 2 N at 1.20 Å, and lies 1.8 Å off the site, and one N atom has moved 0.8 Å off its site. At a charge of +2, it has 2 N at 1.73 to 1.92 Å, where C had 2 N at 1.20 Å, and lies 1.9 Å off the site, and one N atom has moved 1.2 Å away from the defect's site, and two N have formed a bond of 1.58 Å. At a charge of −2, it has 2 N at 1.75 to 1.79 Å and 1 C at 2.07 Å, where C had 2 N at 1.20 Å, and lies 1.2 Å off the site. At a charge of −3, with one unpaired electron and 85% of the atoms' spin on one Ti, it has 3 N at 1.83 to 2.16 Å and 1 C at 2.07 Å, where C had 2 N at 1.20 Å, and lies 1.1 Å off the site, and one N atom has moved 1.3 Å away from the defect's site.", "The defect's own relaxation in HSE06 gained 0.08 eV at +2, 0.05 eV at +1, 0.03 eV at 0, 0.03 eV at −1, 0.05 eV at −2, 0.03 eV at −3 and 0.03 eV at −4.", "The following capture's numbers are only for information, and aren't settled, since one of its two states isn't counted as stable. At a charge of −2 the defect can capture a hole from the valence-band top, which frees 4.24 eV. The atoms then move, by 12.1 amu^½ Å in mass-weighted distance, and give 1.25 eV to phonons, so the emission peaks at 2.99 eV. Of that relaxation, 0.22 eV is the correction for the cell's size, mostly for the ions' polarisation beyond it. The motion and its forces are only those within the cell. Any error in HSE06's gap passes into these energies. So this capture's relaxation probably includes a step from one well to another, which one pair of parabolas doesn't describe, and no phonon energy, Huang–Rhys factor, barrier or width is given. This capture is at the level (−1/−2), 4.24 eV above the valence-band top and 1.54 eV below the conduction-band bottom. That isn't among the levels above, since the state at a charge of −1 misses being stable by 0.06 eV where it comes nearest. In that state, with one unpaired electron and 66% of the atoms' spin on one C, one N and one Ti, it has 2 N at 1.76 Å, where C had 2 N at 1.20 Å, and lies 1.1 Å off the site, and 2 N atoms have moved 0.7 Å towards the defect's site.", "Where Ti has a partly filled d or f shell, its levels are less sure, since its starting structures and spins come from semilocal functionals, and a hybrid too can misplace such a shell. That near the valence-band top, and at so high a charge, (+2/+1) may not lie in the gap at all, given the error of the correction for the cell's size. That near the conduction-band bottom, and at so high a charge, (−3/−4) may not lie in the gap at all, given the error of the correction for the cell's size. The search stops at a charge of −4, though the defect may have room for more electrons. So a level may be missing where the Fermi level is high.", "In the study in r²SCAN, the last hole at a charge of +2 is bound hardly more deeply, if at all, than one that traps itself in the perfect crystal, which gains 0.30 eV with its self-interaction avoided. So it may belong or pass to the host, and that charge may not be stable. In the study in r²SCAN, the last electron at a charge of −2, −3 and −4 is bound hardly more deeply, if at all, than one that traps itself in the perfect crystal, which gains 1.38 eV with its self-interaction avoided. So it may belong or pass to the host, and those charges may not be stable. HSE06 often makes so wide a gap too narrow, by a few tenths of an eV or, in the widest, by over 2 eV, so levels may lie further from one edge or both than is given, and one just inside the true gap may be missed.", "The search can miss holes that are trapped on separate anions, and the hybrid was given a further start for them only where its notes say so, on one choice of atoms. So a state with several holes may lie lower than any here, by some tenths of an eV or more, which would move or add levels on the valence band's side."], "on DD-RSH-CAM": ["Our DFT code then relaxed the perfect cell and eight of the defect's structures in DD-RSH-CAM, on the same lattice. The perfect cell's atoms moved by up to 0.05 Å, which gained 0.36 eV, and the defect's structures were given the same moves beforehand. The valence-band top and the gap of 7.46 eV are DD-RSH-CAM's by our DFT code for the crystal's own cell, whose atoms were relaxed likewise, but on a k-mesh and with its symmetry kept. That widened the gap by 0.04 eV. DD-RSH-CAM's share of exact exchange falls from 100% at short range to 30% at long range, which is the inverse of the crystal's electronic permittivity, and is half way between at 0.4 Å.", "At each structure's end our DFT code searched for a lower electronic state, with the net spin free. The atoms were held in that search, so it can miss a state that is lower only once they have moved. For the states that count it found none more than 0.03 eV lower.", "At a charge of +2 the defect was also relaxed from the structure and spin that it has in HSE06, which gave no clearly lower state that it holds tightly.", "With r²SCAN, VASP also relaxed the states that are stable or nearly so in a larger supercell, of 168 atoms whose images lie 13.9 Å apart, and corrected them likewise. That changed their energies by −0.08 eV at +2, −0.22 eV at +1, −0.13 eV at 0, −0.12 eV at −1, −0.01 eV at −2, −0.11 eV at −3 and −0.06 eV at −4. DD-RSH-CAM wasn't run in that cell, and its energies at those charges are given the same changes. A still larger cell might move a level by up to as much again, either way. Any other charge takes the change of the nearest one that was repeated.", "As the Fermi level rises through the gap, the defect's charge goes from +2 to +1, then 0, then −2, then −3, then −4. (+2/+1) lies 0.81 eV above the valence-band top and 6.65 eV below the conduction-band bottom. (+1/0) lies 2.52 eV above the valence-band top and 4.94 eV below the conduction-band bottom. (0/−2) lies 5.19 eV above the valence-band top and 2.26 eV below the conduction-band bottom. It takes more than one electron at once (negative U), and there the charge −1 lies 0.17 eV higher. (−2/−3) lies 5.81 eV above the valence-band top and 1.65 eV below the conduction-band bottom. (−3/−4) lies 6.95 eV above the valence-band top and 0.51 eV below the conduction-band bottom.", "Counting from the valence-band top, the study from r²SCAN's energies, in HSE06's gap of 5.8 eV, has (+2/+1) at 0.01 eV; (+1/0) at 1.66 eV; (0/−1) at 4.26 eV; (−1/−2) at 4.39 eV; (−2/−3) at 5.17 eV; (−3/−4) at 5.51 eV. That puts (+2/+1) 5.76 eV, (+1/0) 4.12 eV, (0/−1) 1.51 eV, (−1/−2) 1.38 eV, (−2/−3) 0.60 eV and (−3/−4) 0.26 eV below HSE06's conduction-band bottom.", "At a charge of 0, it has 2 N at 1.70 to 1.75 Å, where C had 2 N at 1.19 Å, and lies 1.1 Å off the site. At a charge of +1, with one unpaired electron and 53% of the atoms' spin on one N, it has 2 N at 1.66 to 1.85 Å, where C had 2 N at 1.19 Å, and lies 1.7 Å off the site. At a charge of +2, it has 2 N at 1.71 to 1.92 Å, where C had 2 N at 1.19 Å, and lies 1.9 Å off the site, and one N atom has moved 1.2 Å away from the defect's site, and two N have formed a bond of 1.56 Å. At a charge of −2, it has 2 N at 1.74 to 1.78 Å and 1 C at 2.06 Å, where C had 2 N at 1.19 Å, and lies 1.2 Å off the site. At a charge of −3, with one unpaired electron and 90% of the atoms' spin on one Ti, it has 3 N at 1.84 to 2.18 Å and 1 C at 2.08 Å, where C had 2 N at 1.19 Å, and lies 1.1 Å off the site, and one N atom has moved 1.3 Å away from the defect's site.", "The defect's own relaxation in DD-RSH-CAM gained 0.94 eV at +2, 0.24 eV at +1, 0.16 eV at 0, 0.17 eV at −1, 0.25 eV at −2, 0.25 eV at −3 and 0.12 eV at −4.", "At a charge of +1 the defect can capture an electron from the conduction-band bottom, which frees 4.94 eV. The atoms then move, by 11.6 amu^½ Å in mass-weighted distance, and give 1.26 eV to phonons, so the emission peaks at 3.68 eV. Of that relaxation, 0.27 eV is the correction for the cell's size, mostly for the ions' polarisation beyond it. The motion and its forces are only those within the cell. Any error in DD-RSH-CAM's gap passes into these energies. So this capture's relaxation may include a step from one well to another, which one pair of parabolas doesn't describe, and no phonon energy, Huang–Rhys factor, barrier or width is given. This isn't the light of a transition within Ti's own d or f shells, which wasn't calculated. This hybrid's light, as it's calculated here, wasn't checked against measurement.", "Where Ti has a partly filled d or f shell, its levels are less sure, since its starting structures and spins come from semilocal functionals, and a hybrid too can misplace such a shell. The search stops at a charge of −4, though the defect may have room for more electrons. So a level may be missing where the Fermi level is high.", "In the study in r²SCAN, the last hole at a charge of +2 is bound hardly more deeply, if at all, than one that traps itself in the perfect crystal, which gains 0.30 eV with its self-interaction avoided. So it may belong or pass to the host, and that charge may not be stable. In the study in r²SCAN, the last electron at a charge of −2, −3 and −4 is bound hardly more deeply, if at all, than one that traps itself in the perfect crystal, which gains 1.38 eV with its self-interaction avoided. So it may belong or pass to the host, and those charges may not be stable.", "The search can miss holes that are trapped on separate anions, and the hybrid was given a further start for them only where its notes say so, on one choice of atoms. So a state with several holes may lie lower than any here, by some tenths of an eV or more, which would move or add levels on the valence band's side."]}, "run_times": ["HSE06 single point, with a search for lower states, in our DFT code, 2 runs (84 atoms): 262 to 828 s each on 8 vCPUs (AMD EPYC, Intel Xeon).", "HSE06 relaxation, with a search for lower states, in our DFT code, 9 runs (84 atoms): 236 to 2,113 s each on 8 vCPUs (AMD EPYC, Intel Xeon).", "HSE06 band edges of the host in our DFT code (14 atoms): 15 s on 16 vCPUs (AMD EPYC).", "HSE06 relaxation of the host's own cell in our DFT code (14 atoms): 46 s on 8 vCPUs (Intel Xeon).", "HSE06 band edges of the host in our DFT code (14 atoms): 40 s on 8 vCPUs (AMD EPYC).", "DD-RSH-CAM single point, with a search for lower states, in our DFT code, 2 runs (84 atoms): 283 to 432 s each on 8 vCPUs (AMD EPYC, Intel Xeon).", "DD-RSH-CAM relaxation, with a search for lower states, in our DFT code, 11 runs (84 atoms): 471 to 3,575 s each on 8 vCPUs (AMD EPYC, Intel Xeon).", "DD-RSH-CAM band edges of the host in our DFT code (14 atoms): 22 s on 16 vCPUs (AMD EPYC).", "DD-RSH-CAM relaxation of the host's own cell in our DFT code (14 atoms): 86 s on 8 vCPUs (AMD EPYC).", "DD-RSH-CAM band edges of the host in our DFT code (14 atoms): 120 s on 8 vCPUs (Intel Xeon).", "HSE06 single point of a reference in our DFT code, 2 runs (2 to 4 atoms): 26 to 49 s each on 8 vCPUs (AMD EPYC, Intel Xeon).", "r²SCAN single point, with a search for lower states, in our DFT code, 8 runs (84 atoms): 35 to 217 s each on 8 vCPUs (AMD EPYC, Intel Xeon).", "r²SCAN single point of a reference in our DFT code, 2 runs (2 to 4 atoms): 4 to 10 s each on 8 vCPUs (AMD EPYC).", "G₀W₀ of the host in our DFT code (14 atoms): 20 s on 16 vCPUs (Intel Xeon).", "G₀W₀ of a doped supercell in our DFT code, 4 runs (84 atoms): 69 to 262 s each on 16 vCPUs (Intel Xeon)."]}